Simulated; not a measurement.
{"formula": "C6H8GdNO9S", "space_group": "P-1", "property": "orbital make-up of the electronic states", "method": {"name": "r²SCAN+rVV10, with Löwdin's projections of the states", "program": "our DFT code", "known_error": "In our tests on 61 crystals, our DFT code and VASP agreed within 0.05 eV on a centre and 1 point on a share nine times in ten, but another choice of orbitals often changes a share by 10 to 60% of itself, and typically moves a centre by 0.1 eV, or by 0.3 for an early metal's d and 0.7 for a metal's p."}, "notes": ["Our DFT code projects the states on free atoms' orbitals, made orthogonal by Löwdin's method, and our own script averages over energy, so counts and shares are approximate.", "A shell's centre is the mean energy of the middle 80% of its filled states, over all its element's atoms, and its marks are the means around their 10% and 90% points. Its count includes its share of the bonds, so a formally empty shell has one too.", "r²SCAN puts Gd's filled 4f states about 3 eV too high, and its empty ones too low.", "Energies are from the valence-band top, and states are counted down to −12 eV. A shell may have gaps between its marks, so its centre is a mean and needn't be a level. Weight in a distant band can pull a mark far out, and the centre too.", "The shares of the highest filled and the lowest empty state are means over any states that are degenerate with them. Those within 0.3 eV can differ, since a flatter band nearby can outweigh that state.", "The rest of the states lies in shells that aren't named, such as most elements' outer s, or in no orbital, as between the atoms. Most metals' empty p shells aren't projected on, so their neighbours' counts and shares take in part of that weight.", "The d shell of Gd is wide enough to take in part of the neighbours' states, so its weight in the filled states can be too high.", "These states are calculated without spin–orbit coupling, which would split Gd 4f.", "The remaining notes are on the crystal's structure and ground state.", "The gap in r²SCAN+rVV10 is typically 20 to 30% too narrow, by our tests.", "r²SCAN+rVV10 can choose the wrong magnetic order, or give one to a crystal that really has none."], "caution": "Some of these results are doubtful; see the notes after them.", "values": {"filled_shells": {"N 2p": {"electrons_per_atom": 3.7, "centre_eV": -6.37, "lower_mark_eV": -11.2, "upper_mark_eV": -1.5}, "H 1s": {"electrons_per_atom": 0.5, "centre_eV": -6.42, "lower_mark_eV": -9.7, "upper_mark_eV": -3.6}, "Gd 5d": {"electrons_per_atom": 1.1, "centre_eV": -4.3, "lower_mark_eV": -7.8, "upper_mark_eV": -1.3}, "Gd 4f": {"electrons_per_atom": 7.0, "centre_eV": -2.71, "lower_mark_eV": -3.0, "upper_mark_eV": -2.3}, "C 2p": {"electrons_per_atom": 2.5, "centre_eV": -5.14, "lower_mark_eV": -9.9, "upper_mark_eV": -1.1}, "O 2p": {"electrons_per_atom": 4.8, "centre_eV": -3.33, "lower_mark_eV": -7.2, "upper_mark_eV": -0.8}, "S 3p": {"electrons_per_atom": 1.2, "centre_eV": -6.34, "lower_mark_eV": -7.3, "upper_mark_eV": -4.2}}, "shares_within_0.3_eV_of_the_valence_band_top_percent": {"C 2p": 58, "O 2p": 32, "N 2p": 7, "Gd 5d": 1, "the rest": 1}, "shares_within_0.3_eV_of_the_conduction_band_bottom_percent": {"C 2p": 75, "O 2p": 11, "N 2p": 9, "Gd 5d": 1, "Gd 4f": 1, "the rest": 3}, "shares_of_the_highest_filled_state_percent": {"C 2p": 62, "O 2p": 30, "N 2p": 6, "the rest": 1}, "shares_of_the_lowest_empty_state_percent": {"C 2p": 74, "O 2p": 10, "N 2p": 9, "Gd 4f": 1, "Gd 5d": 1, "H 1s": 1, "the rest": 4}, "other_spins_edge_below_the_valence_band_top_eV": 0.01, "other_spins_edge_above_the_conduction_band_bottom_eV": 0.01, "top_and_bottom_have_opposite_spins": true}, "structure": {"cell": {"a": 6.824, "b": 8.711, "c": 9.697, "alpha": 92.72, "beta": 103.52, "gamma": 98.32}, "sites": [["N", "2i", 0.2054, 0.239, 0.0323], ["H", "2i", 0.0323, 0.6735, 0.4636], ["H", "2i", 0.1551, 0.3182, 0.2224], ["H", "2i", 0.1829, 0.4206, 0.5494], ["H", "2i", 0.2277, 0.7393, 0.8704], ["H", "2i", 0.3589, 0.2681, 0.0771], ["H", "2i", 0.3652, 0.8522, 0.1209], ["H", "2i", 0.3792, 0.6203, 0.3633], ["H", "2i", 0.4896, 0.4434, 0.732], ["Gd", "2i", 0.3, 0.1091, 0.5955], ["C", "2i", 0.0736, 0.8575, 0.1631], ["C", "2i", 0.0799, 0.2701, 0.1149], ["C", "2i", 0.1273, 0.7627, 0.9371], ["C", "2i", 0.1433, 0.1741, 0.8937], ["C", "2i", 0.1629, 0.924, 0.3108], ["C", "2i", 0.2019, 0.8262, 0.0775], ["O", "2i", 0.0512, 0.9805, 0.3821], ["O", "2i", 0.1133, 0.3193, 0.5667], ["O", "2i", 0.2639, 0.6096, 0.5131], ["O", "2i", 0.2803, 0.1509, 0.832], ["O", "2i", 0.3118, 0.8526, 0.657], ["O", "2i", 0.3501, 0.9279, 0.3672], ["O", "2i", 0.3976, 0.2433, 0.4049], ["O", "2i", 0.4373, 0.6312, 0.7638], ["O", "2i", 0.4649, 0.6515, 0.2983], ["S", "2i", 0.4053, 0.7139, 0.6332]], "relaxed_in": "r²SCAN+rVV10", "starting_structure": "a measured one from the Crystallography Open Database"}, "ground_state": {"method": "r²SCAN+rVV10", "program": "our DFT code", "energy_above_hull_meV_per_atom": 99, "magnetic_order": "ferromagnetic", "kind_of_order_is_decided_in_this_method": false}, "notes_on_the_results": {"notes": ["What a shell has below the lowest energy that is counted, as in the 2s bands of N, O and F, is left out, so its count can be short. That limit may run through a band here, so the marks and centres of N 2p may depend on it.", "The remaining notes are on the crystal's structure and ground state.", "The magnetic order is undecided, since the lowest states are too close to rank with confidence."]}, "run_times": {"this_property": ["Our DFT code, r²SCAN+rVV10 single point with density of states (52 atoms, 36 k-points, 378-point k-mesh for the density of states, spin-polarised): 19 min on 16 vCPUs (AMD EPYC)."]}}